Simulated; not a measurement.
{"formula": "LaTm3S6", "space_group": "P2_1/m", "property": "effective masses", "method": {"name": "r²SCAN without spin–orbit coupling or phonons, as the bare bands' conductivity masses, averaged over each edge's carriers at 300 K", "program": "Our DFT code and BoltzTraP2 26.3.1", "known_error": "We have no test with 4f electrons in the core, and in our tests against HSE06 with spin–orbit coupling, r²SCAN's mean masses were 8% off for the electrons of 12 semiconductors and 13% off for the holes of nine, which were mostly too light."}, "notes": ["A carrier's mass is the harmonic mean over directions.", "The distance to the next band is the least at one k-point, among the states within 0.1 eV of the edge.", "Real 4f levels, which are left out, can lie within the gap, and then take the place of a band edge.", "The remaining notes are on the crystal's structure and ground state.", "Tm is calculated as trivalent, with its 4f electrons held in the core, so their moment and levels are left out. Its PAW file is pslibrary's, regenerated with an added f projector that was set by agreement with VASP.", "Tm's empty 4f level may really lie below the conduction band, and narrow the gap.", "The gap in r²SCAN is typically 20 to 30% too narrow, by our tests."], "structure": {"cell": {"a": 10.996, "b": 3.967, "c": 11.255, "beta": 108.93}, "sites": [["La", "2e", 0.0519, 0.25, 0.1965], ["Tm", "2e", 0.1614, 0.25, 0.5885], ["Tm", "2e", 0.4464, 0.25, 0.3338], ["Tm", "2e", 0.6783, 0.25, 0.0009], ["S", "2e", 0.1227, 0.25, 0.9635], ["S", "2e", 0.3921, 0.25, 0.5556], ["S", "2e", 0.478, 0.25, 0.1111], ["S", "2e", 0.7276, 0.25, 0.7693], ["S", "2e", 0.8003, 0.25, 0.2514], ["S", "2e", 0.918, 0.25, 0.5902]], "relaxed_in": "r²SCAN", "starting_structure": "a calculated one from the Materials Project"}, "values": {"electron_mass_mₑ": 0.7, "electron_masses_by_direction_mₑ": {"along b": 0.43, "at 12° from [101]": 0.83, "at 13° from [10−1]": 1.3}, "electron_density_of_states_mass_mₑ": 0.76, "effective_density_of_conduction_states_at_300_K_per_cm3": 1.7e+19, "conduction_bottom_at": "Γ", "distance_to_the_next_conduction_band_eV": 0.65, "hole_mass_mₑ": 0.67, "hole_masses_by_direction_mₑ": {"at 4° from [10−1]": 0.33, "along b": 1.2, "at 6° from [101]": 1.7}, "hole_density_of_states_mass_mₑ": 0.84, "effective_density_of_valence_states_at_300_K_per_cm3": 1.9e+19, "valence_top_at": "Γ", "distance_to_the_next_valence_band_eV": 0.35}, "ground_state": {"method": "r²SCAN", "program": "our DFT code", "energy_above_hull_meV_per_atom": 0, "magnetic_order_without_4f_moments": "none"}, "run_times": {"this_property": ["Our DFT code, r²SCAN single point with band energies, 6 runs (20 atoms, 24 k-points): from 13 s (bands at 39 k-points) to 31 s (bands at 320 k-points) on 16 vCPUs (AMD EPYC), summing to 2.4 min.", "BoltzTraP2, band interpolation and Boltzmann transport (20 atoms, 4 bands, 562 irreducible k-points): 20 s on 4 vCPUs (AMD EPYC).", "Together these used 39 vCPU-minutes."]}}